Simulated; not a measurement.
{"formula": "CsBiGeS4", "space_group": "P2_1/c", "property": "relaxed structure and ground state", "method": {"name": "AM05", "program": "VASP 6.6.1", "in_general": "The crystal is relaxed with density functional theory in VASP, a plane-wave PAW code, using AM05, a GGA functional, with spin. DFT starts from a learned potential's guess (PET-MAD or PET-OMat) where that lies near the starting structure, and from the starting structure too where the guess goes far. A few collinear magnetic orders are tried wherever a moment survives, and the relaxation keeps the starting symmetry unless such an order lowers it. All this is at 0 K, for perfectly ordered crystals, without zero-point energy, spin–orbit coupling, a Hubbard U or long-range dispersion forces. VASP gives the energies, forces and stresses, and our own optimiser moves the atoms and the cell, with the stress corrected for the finite cutoff.", "caveats": ["Spin–orbit coupling, which is left out, may narrow this gap. In our tests on 266 insulators with bismuth, pooled over methods from PBE and r²SCAN to hybrids and G₀W₀, it took 0.45 eV off the gap in the median, and up to 1.7."]}, "values": {"volume_Å3_per_atom": 29.23, "density_g_per_cm3": 4.41, "band_gap_eV": 1.87, "least_direct_gap_eV": 1.99, "magnetic_order": "none"}, "structure": {"cell": {"a": 6.62, "b": 6.885, "c": 19.453, "beta": 112.63}, "sites": [["Cs", "4e", 0.2077, 0.2502, 0.4666], ["Bi", "4e", 0.3172, 0.7057, 0.276], ["Ge", "4e", 0.1194, 0.228, 0.666], ["S", "4e", 0.1428, 0.1607, 0.7812], ["S", "4e", 0.2312, 0.7519, 0.4058], ["S", "4e", 0.3064, 0.5111, 0.1431], ["S", "4e", 0.2984, 0.009, 0.1543]], "relaxed_in": "AM05", "starting_structure": "a measured one from the Crystallography Open Database", "before_relaxation": {"space_group": "P2_1/c", "cell": {"a": 6.547, "b": 6.928, "c": 18.888, "beta": 110.17}, "sites": [["Cs", "4e", 0.2272, 0.2452, 0.4649], ["Bi", "4e", 0.3212, 0.6867, 0.2776], ["Ge", "4e", 0.1243, 0.2187, 0.6595], ["S", "4e", 0.1519, 0.1623, 0.779], ["S", "4e", 0.2212, 0.7455, 0.409], ["S", "4e", 0.2991, 0.5276, 0.1351], ["S", "4e", 0.3047, 0.0183, 0.148]]}}, "measured": ["Measured at 153 K: a = 6.547 Å, b = 6.928 Å, c = 18.888 Å and β = 110.17° (Yao et al., Inorganic Chemistry, 2002; COD 4319065). The relaxed volume is 1.8% larger. In the measured cell, the relaxed fractional coordinates put every atom within 0.19 Å of its measured place."], "notes_on_the_results": {"notes": ["Relaxed CsBiGeS₄: space group P2_1/c, 28 atoms in the primitive cell, 29.23 Å³ per atom, 4.41 g/cm³", "Neighbours: Cs has 8 S at 3.52 to 3.84 Å [1 more S at 4.49 Å]. Bi has 7 S at 2.74 to 3.18 Å. Ge has 4 S at 2.20 to 2.23 Å [GeS₄ tetrahedron, angles 103 to 117°]. S1 has 1 Ge at 2.23 Å, 2 Bi at 2.79 and 2.96 Å and 1 Cs at 3.52 Å. S2 has 1 Ge at 2.20 Å, 1 Bi at 2.81 Å (Ge–S–Bi 88°) and 3 Cs (1 at 3.59, 1 at 3.65 and 1 at 3.67 Å). S3 has 1 Ge at 2.21 Å, 2 Bi at 2.89 and 3.18 Å and 2 Cs at 3.64 and 3.71 Å. S4 has 1 Ge at 2.22 Å, 2 Bi at 2.74 and 3.12 Å and 2 Cs at 3.72 and 3.84 Å. The shortest Bi–Ge distance is 3.49 Å.", "Elemental S couldn't be calculated in AM05, so there is no formation energy.", "Magnetism: no moments survive from a start with parallel spins.", "Band gap (AM05): 1.87 eV, indirect, from a point near k = (0.21, 0.17, 0.25) to the zone-boundary point k = (0.5, 0, −1). The least direct gap is 1.99 eV, at the zone-boundary point k = (0.5, 0, −1). Spin–orbit coupling, which is left out, may narrow this gap. In our tests on 266 insulators with bismuth, pooled over methods from PBE and r²SCAN to hybrids and G₀W₀, it took 0.45 eV off the gap in the median, and up to 1.7. Here k is in the reciprocal axes of the conventional cell."]}, "run_times": {"this_calculation": ["VASP, AM05 single point, 2 runs (28 atoms): 3.4 min (32 k-points) and 28 min (9 k-points, spin-polarised, light settings) on 32 vCPUs.", "The learned potential PET-OMat, finite-difference Hessian to precondition DFT's relaxation (28 atoms): 10 s on 4 vCPUs (Intel Xeon).", "VASP, AM05 relaxation (28 atoms, 9 k-points, 4 steps): 4.1 min on 32 vCPUs (AMD EPYC).", "VASP, AM05 single point with band energies (28 atoms, 12 k-points, bands at 83 k-points): 10 min on 32 vCPUs (AMD EPYC).", "Together these used 24 vCPU-hours."]}}